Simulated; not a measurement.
{"formula": "Sc5Co4Ni", "space_group": "P4/mmm", "property": "magnetic moments under pressure", "method": {"name": "r²SCAN, from cells of slightly less and more volume with the shape and atoms relaxed, at 0 K", "program": "dft", "known_error": "In our tests of r²SCAN on three strongly magnetic metals, the net moment's fall with pressure was within 12% of the measured one in two of them, but three times too small in YFe₂, and in 29 crystals whose d ln m/d ln V was 1 or more, another meta-GGA found no magnetic order in half, and typically differed by a factor of two in the rest."}, "notes": ["The remaining notes are on the crystal's structure and ground state.", "r²SCAN puts the magnetic metals Cr, Fe and Co too low in energy beside many of their compounds, so one that has been made can seem unstable, most of all where that element is among its competing phases.", "r²SCAN can give a metal moments that are too large, or that the real one lacks, and can choose the wrong order."], "structure": {"cell": {"a": 3.146, "c": 15.666}, "sites": [["Sc", "1a", 0, 0, 0], ["Sc", "2g", 0, 0, 0.1996], ["Sc", "2g", 0, 0, 0.3984], ["Co", "2h", 0.5, 0.5, 0.1005], ["Co", "2h", 0.5, 0.5, 0.3024], ["Ni", "1d", 0.5, 0.5, 0.5]], "relaxed_in": "r²SCAN", "starting_structure": "a calculated one from the Open Quantum Materials Database"}, "values": {"log_moment_slope_with_log_volume": 2.04, "hydrostatic_bulk_modulus_GPa": 104}, "ground_state": {"method": "r²SCAN", "program": "dft", "energy_above_hull_meV_per_atom": 4, "magnetic_order": "ferromagnetic"}, "notes_on_the_results": {"notes": ["With 2% less and more volume (steps of 0.02 in ln V), and the shape and atoms relaxed, in the same magnetic order, the pressure changes by +2.17 and −1.98 GPa, which is a bulk modulus of 104 GPa. Each 1% of volume changes a by 0.33% and c by 0.34%.", "The integral of the spin density's size, which is 0.88 μB per atom, changes by −4.06% when squeezed and by +4.11% when stretched, so d ln m/d ln V is 2.04. The net moment changes by +0.025 and −0.027 μB per formula unit."]}, "run_times": {"this_property": ["r²SCAN relaxation in a fixed cell, 5 runs (10 atoms, 576 k-points, spin-polarised): from 17 s to 34 s (both of those: 3 steps) on 16 vCPUs (AMD EPYC), summing to 2.0 min."]}}